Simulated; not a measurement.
{"material": "amorphous Si₇₆H₂₄ at 2.129 g/cm³", "nominal_atomic_percent": {"H": 24.0, "Si": 76.0}, "how_its_cells_were_made": "Learned potentials (NEPs) cooled 6 melts of about 118 atoms (starting temperature 1900 to 2200 K) at 4.6 to 290 K/ps, at the stated density. Of several coolings of each, the amorphous one of lowest energy was annealed by the learned potential PET-MAD. The amorphous ones were 6 from NEP89. VASP, in r²SCAN+rVV10 without spin, then relaxed each glass's atoms at 0 K. Springs hindered gas molecules from forming while it was hot. The density is an input. So fast a quench leaves far more dangling bonds than a real film has, and the composition may really crystallise or unmix.", "cell": "Number 3 of 6. One cell's values scatter about the glass's.", "atoms_in_the_cell": {"H": 28, "Si": 89}, "structure": {"method": "A learned potential's quench, last relaxed in r²SCAN+rVV10 by our DFT code.", "cubic_cell_side_angstrom": 12.539, "positions_angstrom": {"H": [[2.12, 6.46, 11.55], [7.44, 11.42, 1.99], [3.31, 10.0, 0.69], [1.57, 11.89, 0.82], [11.37, 8.7, 4.11], [1.01, 4.47, 10.53], [6.75, 7.36, 0.97], [1.11, 2.21, 10.24], [7.03, 7.21, 9.67], [11.93, 11.77, 10.95], [0.59, 0.87, 2.97], [9.95, 5.74, 9.15], [10.17, 1.51, 1.94], [9.28, 0.42, 0.53], [4.39, 9.01, 2.65], [5.32, 6.61, 2.13], [9.7, 10.06, 3.0], [3.08, 6.28, 1.2], [4.84, 7.39, 4.92], [9.33, 3.93, 9.94], [9.74, 4.55, 0.02], [11.33, 10.96, 1.48], [5.71, 10.12, 1.34], [11.12, 5.93, 11.17], [3.99, 7.71, 0.15], [6.7, 8.99, 3.13], [10.92, 2.74, 0.1], [11.71, 0.51, 0.59]], "Si": [[4.85, 3.52, 11.51], [1.17, 10.95, 8.3], [0.46, 2.54, 2.63], [7.51, 10.65, 9.22], [0.99, 3.19, 5.97], [7.57, 0.08, 2.87], [3.34, 5.08, 3.65], [11.88, 3.65, 4.42], [3.0, 4.8, 8.13], [12.49, 8.68, 11.18], [10.66, 12.43, 10.14], [6.86, 7.08, 12.04], [1.4, 1.96, 11.67], [7.13, 4.05, 1.84], [9.18, 4.53, 2.94], [8.94, 12.5, 11.71], [6.83, 4.72, 12.04], [9.83, 7.09, 8.5], [2.11, 5.65, 0.26], [10.05, 7.72, 1.06], [11.15, 6.84, 6.61], [12.05, 3.66, 7.84], [7.52, 7.36, 8.26], [0.04, 5.79, 3.62], [6.44, 3.86, 8.24], [9.81, 0.62, 3.09], [0.63, 7.94, 7.23], [1.62, 1.0, 5.87], [10.04, 0.58, 6.78], [8.75, 3.78, 5.14], [5.71, 1.46, 12.19], [0.08, 5.86, 1.28], [10.68, 5.7, 0.04], [4.07, 6.77, 7.81], [4.38, 12.14, 11.76], [7.0, 11.86, 5.02], [6.65, 0.19, 8.83], [2.7, 3.18, 2.38], [10.2, 10.75, 6.68], [7.88, 3.67, 10.17], [3.29, 1.31, 8.63], [6.92, 2.84, 6.23], [4.37, 3.3, 9.22], [6.15, 5.92, 7.16], [1.06, 0.66, 8.06], [4.48, 12.09, 9.46], [8.75, 8.49, 11.84], [7.68, 10.51, 11.54], [7.47, 1.41, 10.65], [12.38, 8.17, 0.97], [9.83, 10.59, 8.95], [2.05, 12.25, 11.98], [12.1, 1.94, 0.52], [3.32, 9.94, 2.18], [0.91, 5.11, 9.18], [4.69, 11.5, 5.31], [0.71, 10.81, 10.59], [4.37, 9.58, 6.56], [7.65, 0.74, 6.78], [3.86, 0.81, 6.44], [10.6, 4.62, 6.29], [2.86, 3.51, 0.09], [8.16, 9.93, 5.67], [11.43, 1.43, 8.52], [3.4, 10.24, 8.56], [4.78, 2.56, 5.31], [2.05, 6.99, 3.99], [6.14, 6.61, 4.91], [10.24, 1.95, 4.91], [5.57, 10.28, 12.41], [5.56, 5.42, 2.99], [12.42, 10.03, 6.5], [1.17, 7.49, 9.52], [2.77, 7.8, 6.13], [10.95, 7.29, 4.36], [1.37, 12.37, 3.95], [6.34, 1.83, 1.87], [4.38, 1.71, 3.11], [6.7, 9.35, 7.43], [1.32, 8.9, 2.74], [4.84, 8.2, 11.57], [3.12, 4.15, 5.83], [10.36, 8.65, 10.15], [9.12, 6.89, 3.04], [0.17, 10.4, 4.15], [7.59, 8.27, 4.1], [3.49, 8.14, 9.61], [10.82, 11.06, 2.89], [3.57, 12.01, 3.29]]}}, "density": {"method": "It's an input.", "g_per_cm3": 2.13}, "pressure": {"method": "The static pressure at that density, in r²SCAN+rVV10 by our DFT code.", "known_error": "It was within 1.5 GPa of VASP's in 19 films. It depends on the quench, and isn't a prediction of a deposited film's stress.", "gpa": 2.0}, "thermal_conductivity": {"method": "Calculated by the harmonic theory of Allen and Feldman, in r²SCAN+rVV10 without spin, by our plane-wave PAW DFT code. That relaxed the cell's atoms again at its volume, to 0.003 eV/Å, and found its force constants by perturbation theory, at 500 eV and the k-point (¼, ¼, ¼). They were interpolated to 4×4×4 wavevectors. The long-ranged forces of the Born charges are left out in this cell, where the filled and empty levels at that k-point, which may be a defect's, lie within 0.5 eV, and the levels there are smeared by 0.05 eV. A mode's diffusivity sums its couplings to the others by the heat flux, and we gave that sum's delta function a Gaussian's standard deviation of 1.2 meV, which is four spacings of the lower half of the modes. The modes have Bose–Einstein statistics, and the structure is frozen at every temperature. Anharmonicity, the long free paths of sound waves, any electrons' heat and a film's interfaces are left out.", "known_error": "It failed its check, and can read far too low. For 17 films of silicon nitride, silicon and carbon at room temperature, it gave a median 0.7 of the measured value, and 0.4 to 1.0 for eight in ten. It told them apart no better than one constant does. Hydrogenated silicon came out at a third of the measured value, and a bulk diamond-like carbon at under a tenth. Three carbon films read 0.8 to 1.5 at room temperature, and 0.4 to 0.9 at 100 K.", "cautions": ["Some of these results are doubtful; see the notes after them."], "at_300_k_w_per_m_k": 0.608, "along_x_y_and_z_at_300_k_w_per_m_k": [0.614, 0.645, 0.565], "by_temperature_w_per_m_k": {"100 K": 0.371, "150 K": 0.48, "200 K": 0.544, "250 K": 0.583, "300 K": 0.608, "400 K": 0.636, "500 K": 0.65, "600 K": 0.659}, "notes_on_the_results": {"cautions": ["In this cell, halving or doubling the Gaussian changes the value at 100 K by 14%."]}}, "run_times": ["r²SCAN+rVV10 relaxation, perturbation theory and Allen–Feldman sums in our DFT code (117 atoms): 1,532 s on 16 vCPUs (AMD EPYC)."]}